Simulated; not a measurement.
{"title": "Diffusion of Ir through Ta₂C, by Ta vacancies", "series": ["Guests in Ta₂C, on the Ta site", "Ir in conducting carbides, on a metal's site"], "method": "Plane-wave PAW DFT in our DFT code, in a neutral periodic cell of the ideal crystal, of fixed size, at 0 K, with no zero-point energy or spin–orbit coupling. The learned potential PET-OMat-S 1.0 proposed starting structures, and gives none of the values. r²SCAN relaxed them with quicker settings: a 2×2×2 k-mesh, a smearing of 0.2 eV, coarser grids, larger cores for a host's late metals, and plane waves that fade out around 390 eV. r²SCAN's energies are single points at those structures, on a 6×6×6 mesh (interpolated from a coarser one) with that cutoff at 570 eV and a search for lower electronic and magnetic states, and are extrapolated from a smearing of 0.1 eV to none. PBEsol, RPBE and optB86b-vdW gave single points on the coarse mesh, with spin only where r²SCAN has moments and with those structures stretched to each one's own lattice, and take r²SCAN's correction for the mesh. Tantalum has 13 valence electrons.", "search": "The potential found 29 forms and tried 128 paths between them. r²SCAN then made 16 relaxations, screened the saddles that could matter by single points, and made 8 climbing-image elastic bands, from bent starts. No saddle's vibrations were calculated. The search allows one vacancy, within 5.5 Å of the guest, and at most one host atom on a wrong site, so it leaves out clusters of vacancies. This is diffusion through the perfect lattice, while in a real film grain boundaries are often much faster.", "definitions": "The migration barrier is the highest saddle of the lowest path found on which the guest can travel without end, over the defect's lowest form. The pair has to travel as a whole, so the vacancy must also get round the guest, or leave it and come back. A binding energy is positive where the two attract. The activation energies are the highest saddle over the lone guest on its site, with and without the cost of making the vacancy, and hold at low temperature while few guests are paired. But where a vacancy costs less than the binding energy, most guests on these sites are paired in equilibrium, so the one with equilibrium vacancies counts from the pair, and equals the migration barrier. Clusters aren't allowed for. A guest that prefers another sort of site has to pay that difference too. A removed host atom goes to a reservoir at either of two limits. Each is where the host meets that pure element (body-centred cubic Ta; diamond) or, if that comes first, where the other element's vacancies cost nothing. Each method has its own limits, which are named as in r²SCAN. These are outer bounds, which ignore antisites, the host's other compounds and any that the guest would form. A relaxation volume is by how much the defect would swell the crystal at a fixed shape (which the bulk modulus also assumes), and directions are on the conventional cell's three axes.", "known_errors": "Against measurements, the main method's activation energies with equilibrium vacancies, taken at a pure element's chemical potential or midway between the two and not at these records' narrower limits, were 51% off on average (2.25 eV, and at worst 101% too high, for Mo in MoSi₂) for 10 cases in TiC, ZrC, NbC, NiAl, MoSi₂, TiSi₂, CoSi₂ and TiN, and 9 were too high. That misses our mark for the values. The other functionals erred alike. The cell's size and the search's limits explain a part. The rest, which wasn't tested, is probably that real samples are off stoichiometry, and diffuse by clusters of defects or along boundaries. So diffusion in a real film may be many decades faster. The barrier wasn't checked apart from the other terms. In tests, a final mesh 1.6 times as dense moved 9 barriers by 0.01 eV on average (0.4% of their size, and 0.03 eV at most), and 21 vacancies' formation energies by 0.03 eV on average (1.4% of their size, and 0.13 eV at most). Cells of twice the size moved 14 barriers by 0.09 eV on average (3.0% of their size, and 0.39 eV at most), and 12 vacancies' formation energies by 0.07 eV on average (2.3% of their size, and 0.29 eV at most). VASP in our DFT code's place moved 7 barriers by 0.01 eV on average (0.3% of their size, and 0.02 eV at most), and 4 vacancies' formation energies by 0.01 eV on average (0.3% of their size, and 0.02 eV at most). The search can miss a lower path or form. Of 53 routes that a test searched again, twice as hard and with other potentials, 4 ended with a saddle or a resting form over 0.1 eV lower, and 2 with one that much higher, by up to 23% of the barrier. Binding energies are less sure in proportion. The denser mesh moved 7 of them by 0.03 eV on average (9% of their size, and 0.06 eV at most), and the larger cells moved 10 by 0.04 eV (10%, and 0.14 eV at most).", "doubts": ["Some of these results are doubtful; see the notes after them."], "host": {"name": "Ta₂C", "structure": "anti-CdI₂ type", "space_group": "P-3m1 (164)", "r²SCAN lattice constants, Å": [3.11, 3.11, 4.942], "r²SCAN bulk modulus, GPa": 270, "supercell": "108 sites, at least 11.85 Å from their images", "formation energy, eV per atom": {"r²SCAN": -0.73, "PBEsol": -0.67, "RPBE": -0.66, "optB86b-vdW": -0.66}, "r²SCAN mean Bader charges, e": {"Ta": 1.0, "C": -2.0}, "r²SCAN chemical potentials, in eV from the pure elements'": {"Ta-rich": {"Ta": 0.0, "C": -2.19}, "C-rich": {"Ta": -1.1, "C": 0.0}}}, "values": {"migration barrier, eV": {"r²SCAN": 2.89, "PBEsol": 2.77, "RPBE": 2.7, "optB86b-vdW": 2.68}, "vacancy's formation energy, eV": {"against pure Ta": {"r²SCAN": 5.46, "PBEsol": 5.69, "RPBE": 5.16, "optB86b-vdW": 5.49}, "Ta-rich": {"r²SCAN": 5.46, "PBEsol": 5.69, "RPBE": 5.16, "optB86b-vdW": 5.49}, "C-rich": {"r²SCAN": 4.37, "PBEsol": 4.69, "RPBE": 4.17, "optB86b-vdW": 4.5}}, "activation energy with equilibrium vacancies, eV": {"Ta-rich": {"r²SCAN": 7.65, "PBEsol": 7.69, "RPBE": 7.16, "optB86b-vdW": 7.42}, "C-rich": {"r²SCAN": 6.56, "PBEsol": 6.69, "RPBE": 6.17, "optB86b-vdW": 6.42}}, "binding energy of the lowest pair, eV": {"r²SCAN": 0.69, "PBEsol": 0.76, "RPBE": 0.69, "optB86b-vdW": 0.76}, "activation energy at a fixed concentration of vacancies, eV": {"r²SCAN": 2.19, "PBEsol": 2.01, "RPBE": 2.01, "optB86b-vdW": 1.92}, "r²SCAN binding energy of a pair 5.37 Å apart, partly with the quicker settings, eV": 0.03, "the path's highest hop that moves the guest": {"in which": "the guest moves 3.26 Å", "its top over the lowest pair, eV": {"r²SCAN": 2.8, "PBEsol": 2.72, "RPBE": 2.53, "optB86b-vdW": 2.58}}, "directions": "That barrier is for travel within the (0 0 1) plane or any equivalent. A vacancy that goes further than 5.5 Å from the guest wasn't tried, and might open more directions at that barrier.", "migration barrier in all three dimensions (an upper bound), eV": {"r²SCAN": 3.45, "PBEsol": 3.53, "RPBE": 3.31, "optB86b-vdW": 3.41}, "agreement": "r²SCAN, PBEsol, RPBE and optB86b-vdW put the migration barrier from 2.68 to 2.89 eV, a spread of 7% of r²SCAN's value."}, "rates": {"about": "Each is log₁₀ of a rate in s⁻¹, as ν exp(−E/kT) with that functional's energy. ν is 15 THz, the frequency in a sine-shaped well of the limiting hop's r²SCAN height, length and mass. That leaves out the entropy and the number of equivalent hops, which can add two or more decades, and an error of 0.1 eV is 0.75 decades at 400 °C.", "one pair's passages over the highest saddle": {"100 °C": {"r²SCAN": -25.8, "PBEsol": -24.2, "RPBE": -23.3, "optB86b-vdW": -23.0}, "400 °C": {"r²SCAN": -8.4, "PBEsol": -7.6, "RPBE": -7.0, "optB86b-vdW": -6.9}, "800 °C": {"r²SCAN": -0.4, "PBEsol": 0.2, "RPBE": 0.5, "optB86b-vdW": 0.6}}}, "the lowest form, in r²SCAN": {"form": "The guest is on a site of Ta, 0.05 Å from its centre. Empty or shared sites: C (2.2 Å from the guest), Ta (3.1 Å from the guest). An atom of C (4.0 Å from the guest) lies off the sites, 2.12 Å from an atom of Ta.", "guest's nearest atoms' distances, Å": {"C": [2.14, 2.19]}, "guest's Bader charge, e": -1.07, "guest's Bader volume, Å³": 22.1, "guest's moment, μB": 0.0, "relaxation volume, Å³": -8.3, "atoms around the guest (x y z from it, Å)": "C -0.02 1.74 1.25; C -1.53 -0.93 1.26; Ta 1.54 0.84 -2.40; Ta -1.55 0.85 -2.40; Ta 1.54 2.56 0.05; Ta -1.49 0.85 2.48; Ta 0.01 -1.83 -2.40; Ta 3.04 -0.05 0.05; Ta -1.56 2.64 -0.02; Ta 0.07 -1.78 2.50; Ta -3.08 -0.05 0.02; Ta -1.52 -2.69 0.02; Ta 1.57 -2.69 0.02"}, "the highest saddle, in r²SCAN": {"on a hop in which": "an atom of C moves 2.33 Å", "that atom's nearest atoms' distances, Å": {"Ta": [2.03, 2.03]}, "guest's nearest atoms' distances, Å": {"C": [2.13, 2.21]}, "guest's Bader charge, e": -0.93, "guest's Bader volume, Å³": 21.1, "guest's moment, μB": 0.0, "relaxation volume, Å³": -8.2, "atoms around the guest (x y z from it, Å)": "C 1.49 -1.00 1.14; C -1.62 -0.95 1.17; C 0.27 1.63 2.30; Ta 1.42 2.53 0.02; Ta 2.97 -0.04 -0.05; Ta -0.04 -1.80 2.37; Ta 1.46 0.83 -2.50; Ta -1.60 0.85 2.42; Ta -1.62 0.84 -2.50; Ta -0.08 -1.83 -2.50; Ta -1.62 2.64 -0.12; Ta 1.47 -2.76 -0.12; Ta -3.13 -0.06 -0.08; Ta -1.62 -2.72 -0.08"}, "path": {"about": "Energies here are r²SCAN's with the quicker settings, over form A, which is the lowest with the final ones. These hops can be repeated without end, and each round advances the guest by 2.69 Å along [1 -1 0] on average.", "forms": {"A": {"energy, eV": 0.0, "form": "The guest is on a site of Ta, 0.05 Å from its centre. Empty or shared sites: C (2.2 Å from the guest), Ta (3.1 Å from the guest). An atom of C (4.0 Å from the guest) lies off the sites, 2.12 Å from an atom of Ta."}, "B": {"energy, eV": 0.47, "form": "The guest is on a site of Ta, 0.06 Å from its centre. Empty site: Ta (3.0 Å from the guest)."}, "C": {"energy, eV": 0.5, "form": "The guest is on a site of Ta, 0.09 Å from its centre. Empty or shared sites: C (2.3 Å from the guest), Ta (3.2 Å from the guest). An atom of C (4.1 Å from the guest) lies off the sites, 2.13 Å from an atom of Ta."}}, "hops": [{"from": "A", "to": "B", "in which": "an atom of C moves 2.33 Å", "top, eV": 2.88}, {"from": "B", "to": "A", "in which": "an atom of C moves 2.33 Å", "top, eV": 2.88}, {"from": "A", "to": "C", "in which": "an atom of Ta moves 2.98 Å", "top, eV": 2.85}, {"from": "C", "to": "C", "in which": "an atom of Ta moves 3.03 Å", "top, eV": 2.71}, {"from": "C", "to": "C", "in which": "the guest moves 3.26 Å", "top, eV": 2.76}, {"from": "C", "to": "A", "in which": "an atom of Ta moves 2.98 Å", "top, eV": 2.85}]}, "notes_on_the_results": {"doubts": ["The host's atoms are arranged otherwise in the lowest pair than round the lone vacancy. The other methods take r²SCAN's choice for each, which may itself make their binding energies differ."]}, "run_times": ["r²SCAN relaxation of the perfect supercell, in our DFT code (108 atoms): 64 s on 16 vCPUs (AMD EPYC).", "r²SCAN single points at the full cutoff, on the fine mesh with a search for lower electronic states, and on the coarse mesh, in our DFT code, 2 runs (107 to 108 atoms): 375 to 830 s each on 32 vCPUs (AMD EPYC).", "single points in PBEsol, RPBE, optB86b-vdW, in our DFT code, 2 runs (107 to 108 atoms): 182 to 629 s each on 8 vCPUs (Intel Xeon).", "relaxations of a reference crystal or molecule in each functional, in our DFT code, 8 runs (1 to 8 atoms): 8 to 325 s each on 8 vCPUs (AMD EPYC, Intel Xeon).", "a search for forms and paths with the learned potential PET-OMat-S 1.0, which only proposes structures (107 atoms): 1,611 s on 8 vCPUs (AMD EPYC).", "a stretch of the search for the lowest path, which is many r²SCAN relaxations and elastic bands, in our DFT code (107 atoms): 217 s on one H100.", "r²SCAN single points at the full cutoff, on the fine mesh with a search for lower electronic states, and on the coarse mesh, in our DFT code, 8 runs (107 to 108 atoms): 37 to 81 s each on one H100.", "single points in PBEsol, RPBE, optB86b-vdW, in our DFT code, 2 runs (107 to 108 atoms): 11 to 55 s each on one H100.", "a search for single sites' forms with the learned potential PET-OMat-S 1.0, which only proposes structures, 2 runs (107 to 108 atoms): 67 to 214 s each on 4 vCPUs (AMD EPYC, Intel Xeon).", "r²SCAN relaxations of one site, in our DFT code, 2 runs (107 to 108 atoms): 215 to 220 s each on 8 vCPUs (AMD EPYC, AMD EPYC 9755)."]}